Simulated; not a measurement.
{"formula": "BiAuO2", "space_group": "C2/m", "property": "refractive index and optical absorption", "method": {"name": "r²SCAN with spin–orbit coupling, by independent particles, with the shift that would give HSE06's gap without the coupling, and without excitons, local fields or phonons", "program": "dft", "known_error": "In our tests it missed 15 measured gaps of compounds of Tl, Pb or Bi by 0.4 eV on average, mostly too low, and eight refractive indices were 4% too high."}, "notes": ["Each transition is smeared by 0.1 eV, which limits how well an onset is placed.", "The remaining notes are on the crystal's structure and ground state.", "In our tests on compounds of Rh, Ir, Pd, Pt or Au with oxygen or a halogen, the gap in r²SCAN was typically 30 to 50% narrower than HSE06's, which may itself be too wide.", "With spin–orbit coupling a gap in r²SCAN is usually too narrow, so it needn't be nearer the real one than the gap without."], "caution": "The crystal's structure or ground state is in some doubt; see the notes after the results.", "structure": {"cell": {"a": 12.12, "b": 3.594, "c": 6.756, "beta": 99.3}, "sites": [["Bi", "4i", 0.2387, 0, 0.7373], ["Au", "2a", 0, 0, 0], ["Au", "2d", 0, 0.5, 0.5], ["O", "4i", 0.1636, 0, 0.1239], ["O", "4i", 0.3344, 0, 0.4928]], "relaxed_in": "r²SCAN", "starting_structure": "a calculated one from the Alexandria database"}, "values": {"refractive_index_at_long_wavelengths": 2.52, "electronic_permittivity": 6.36, "refractive_index_at_589_nm": 2.75, "refractive_index_at_589_nm_by_polarisation": {"at 8° from a": 2.62, "nearly perpendicular to the ab plane": 2.79, "along b": 2.86}, "birefringence_at_long_wavelengths": 0.169, "birefringence_at_589_nm": 0.238, "abbe_number": null, "onset_of_direct_absorption_at_1_per_μm_eV": 2.29, "onset_above_band_gap_eV": 0.69, "onset_of_direct_absorption_at_10_per_μm_eV": 3.12, "direct_absorption_at_589_nm_per_μm": 0, "efficiency_of_an_ideal_solar_cell_0.5_μm_thick_by_direct_absorption_percent": 10.4}, "ground_state": {"method": "r²SCAN", "program": "dft", "energy_above_hull_meV_per_atom": 89, "magnetic_order": "none"}, "notes_on_the_results": {"notes": ["Every transition is moved up by 0.63 eV, which without the coupling would make the least direct gap 2.61 eV, as in HSE06. The coupling narrows r²SCAN's least direct gap by 0.43 eV, to 1.56 eV, which the shift makes 2.19 eV. It narrows r²SCAN's band gap by 0.36 eV, and the same change turns the 1.96 eV in HSE06 into 1.60 eV.", "Some polarisation reaches 1 per μm at 2.19 eV, and at 2.70 eV all of them do, a spread of 0.50 eV. The first polarisation lies at 4° from c and the last nearly perpendicular to the bc plane, 89° apart.", "Up to 9 eV, the mean ε₂, smoothed by 0.1 eV, has a peak of 8.0 at 5.0 eV.", "The mean index rises by 0.1979 from 656 to 486 nm, for an Abbe number of 8.9, which doesn't count, since the crystal absorbs at or near those wavelengths.", "Sunlight (AM1.5G) offers 25.6 mA/cm² above the band gap of 1.60 eV, of which a film 500 nm thick on a mirror, with no reflection at its front, absorbs 8.9 by direct transitions. With only the radiative loss of a perfect absorber with that gap, a film's efficiency would be 10.4%. With so indirect a gap a real film also absorbs with a phonon's help, as silicon does, and could be far more efficient.", "Without the coupling, by the same functional and shift, absorption would reach 1 per μm at 2.71 eV, which is 0.75 eV above its band gap of 1.96 eV; the spread between polarisations would be 0.57 eV; the index at 589 nm would be 2.61; a film's efficiency would be 5.8%.", "The remaining notes are on the crystal's structure and ground state.", "Another structure of this formula, one from the Materials Project in space group P2_1/m, lies 40 meV per atom below the crystal."]}, "run_times": {"this_property": ["r²SCAN single point (8 atoms, 80 k-points): 4 s on 4 vCPUs (AMD EPYC).", "HSE06 single point with band energies (8 atoms, 108 k-points, bands at 6 k-points): 30 s on 16 vCPUs (Intel Xeon).", "r²SCAN+SOC single point with band energies (8 atoms, 80 k-points, with a search for the band edges over many further k-points): 10 s on 16 vCPUs (Intel Xeon).", "r²SCAN+SOC single point with independent-particle optics (8 atoms, 128 k-points, 3,456-point k-mesh for the optics, 152 bands): 11 min on 16 vCPUs (Intel Xeon).", "r²SCAN single point with independent-particle optics (8 atoms, 128 k-points, 3,456-point k-mesh for the optics, 76 bands): 72 s on 16 vCPUs (Intel Xeon).", "r²SCAN single point with independent-particle optics (8 atoms, 120 k-points, 60-point k-mesh for the optics, 76 bands, k·p interpolation between the k-points): 21 s on 4 vCPUs (AMD EPYC).", "Together these used 3.4 vCPU-hours."]}}